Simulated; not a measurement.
{"formula": "Rb2NaUS4", "space_group": "P2/m", "property": "relaxed structure and formation energy", "method": {"name": "r²SCAN+rVV10", "program": "dft", "known_error": "On compounds of Pa to Cm in our tests, with or without rVV10, it missed over 50 measured formation enthalpies by 0.07 to 0.08 eV per atom and 147 volumes by 2.2% on average. Its competing phases and elements may have used any of our builds. Put on one zero, their energies agreed within 0.13 meV per atom in nine of ten, but about one magnetic run in fifty ended in another state."}, "notes": ["A learned potential took the relaxation's first steps, and DFT finished it. No distortion of lower symmetry was looked for, except any that an order of spins or orbitals brings, so the crystal may be unstable against one.", "The values with spin–orbit coupling rest on a further run, with no atom moved and the spins started along c. All the others leave it out. With Pa to Cm we haven't tested the coupling's effect on the formation energy against measurement, and it can differ much between functionals and between programs.", "The hull is built from a list of measured and predicted phases of these elements, in the same method. Most of those were relaxed by a learned potential and then loosely by DFT, which in a few left the potential's cell as it was.", "In our tests the cohesive energies of Th to Cm missed by up to 1 eV per atom.", "A label such as Rb1 counts that element's sites, in the structure's order.", "The formation energy is relative to bcc Rb, bcc Na, α-U and orthorhombic S₈.", "Our list of phases has no other structure of this formula, so none was compared.", "A partly filled 5f shell has several states in r²SCAN, and a calculation can end in one that is up to 0.1 eV per atom above the lowest, with another gap and another ranking of the magnetic orders.", "The moments on uranium are the spins alone, without the orbital moment, which opposes the spin and is usually as large or larger. The real moments on uranium, and their order, may be quite different, or they may vanish.", "Uranium has no stable isotope, so this crystal is radioactive.", "Its gap is called direct or indirect in the zone of the magnetic cell, which is twice as large as the crystal's primitive cell and folds its bands. r²SCAN puts the filled 5f levels of uranium too high and the empty ones too low, so the real gap may be much wider than r²SCAN's.", "With spin–orbit coupling a gap in r²SCAN+rVV10 is usually too narrow, so it needn't be nearer the real one than the gap without.", "r²SCAN+rVV10 can choose the wrong magnetic order, or give one to a crystal that really has none."], "values": {"formation_energy_eV_per_atom": -1.579, "energy_above_hull_meV_per_atom": 16, "cohesive_energy_eV_per_atom": 4.22, "band_gap_eV": 1.13, "gap_is_direct": true, "least_direct_gap_eV": 1.13, "density_g_per_cm3": 4.25, "volume_Å3_per_atom": 27.34, "magnetic_order": "antiferromagnetic", "kind_of_order_is_decided_in_this_method": true, "net_moment_μB_per_formula_unit": 0.0, "formation_energy_with_spin_orbit_eV_per_atom": -1.591, "band_gap_with_spin_orbit_eV": 0.82, "dimensions_of_bonding": 3, "is_polar": false, "nearest_neighbours_Å": {"U–S": 2.53, "Na–S": 2.86, "Rb–S": 3.21}, "neighbours": {"Rb1": "6 S (4 at 3.38 and 2 at 3.48 Å) [RbS₆ octahedron, angles 76 to 104°]", "Rb2": "6 S (2 at 3.21 and 4 at 3.23 Å)", "Na": "6 S (2 at 2.86 and 4 at 2.90 Å) [NaS₆ octahedron, angles 80 to 100°]", "U": "6 S (2 at 2.53 and 4 at 2.72 Å) [US₆ octahedron, angles 81 to 99°]", "S1": "1 U at 2.53 Å, 2 Na at 2.90 Å and 3 Rb (2 at 3.23 and 1 at 3.48 Å)", "S2": "2 U at 2.72 Å, 1 Na at 2.86 Å and 3 Rb (1 at 3.21 and 2 at 3.38 Å)"}, "lowest_mixture_of_other_formulas": [{"formula": "Rb3US4", "space_group": "P2/c", "share_of_atoms": 0.667, "formation_energy_eV_per_atom": -1.603, "structure_is_from": "Alexandria"}, {"formula": "Na3US4", "space_group": "P2/c", "share_of_atoms": 0.333, "formation_energy_eV_per_atom": -1.58, "structure_is_from": "Alexandria"}], "energy_above_that_mixture_meV_per_atom": 16}, "structure": {"cell": {"a": 7.035, "b": 4.142, "c": 7.861, "beta": 107.27}, "sites": [["Rb", "1a", 0, 0, 0], ["Rb", "1e", 0.5, 0.5, 0], ["Na", "1f", 0, 0.5, 0.5], ["U", "1g", 0.5, 0, 0.5], ["S", "2m", 0.268, 0, 0.6922], ["S", "2n", 0.2895, 0.5, 0.3102]], "relaxed_in": "r²SCAN+rVV10", "before_relaxation": {"source": "a calculated one from the Alexandria database", "space_group": "P2/m", "cell": {"a": 7.212, "b": 4.164, "c": 7.934, "beta": 107.4}, "sites": [["Rb", "1a", 0, 0, 0], ["Rb", "1e", 0.5, 0.5, 0], ["Na", "1f", 0, 0.5, 0.5], ["U", "1g", 0.5, 0, 0.5], ["S", "2m", 0.2719, 0, 0.6898], ["S", "2n", 0.2941, 0.5, 0.3115]]}}, "notes_on_the_results": {"notes": ["Through its 6 S, Na shares edges with 2 Na and 4 U. Through its 6 S, U shares edges with 4 Na and 2 U. That count leaves out Rb."]}, "run_times": {"relaxation_and_ground_state": ["The learned potential PET-OMat, first guess at the structure, which DFT may not use (8 atoms): 9 s on 4 vCPUs (AMD EPYC).", "r²SCAN+rVV10 single point, 6 runs (8 atoms): from 9 s (96 k-points, light settings) to 28 s (48 k-points, spin-polarised) on 4 vCPUs (Intel Xeon), summing to 2.2 min.", "r²SCAN+rVV10 single point, 11 runs (spin-polarised): from 10 s (16 atoms, 48 k-points, light settings) to 21 s (16 atoms, 105 k-points) on 16 vCPUs (Intel Xeon), summing to 2.9 min.", "r²SCAN+rVV10 relaxation (8 atoms, 96 k-points, spin-polarised, 8 steps): 2.5 min on 16 vCPUs (Intel Xeon).", "r²SCAN+rVV10 single point with band energies, 3 runs (16 atoms, spin-polarised): from 18 s (16 k-points, bands at 11 k-points) to 46 s (105 k-points, bands at 78 k-points) on 16 vCPUs (Intel Xeon), summing to 91 s.", "r²SCAN+rVV10+SOC single point with band energies, 2 runs (16 atoms, 16 k-points): 43 s (bands at 11 k-points) and 44 s (with a search for the band edges over many further k-points) on 16 vCPUs (Intel Xeon).", "Together these used 2.4 vCPU-hours."]}}